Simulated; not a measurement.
{"formula": "Ac2GeF8", "space_group": "C2", "property": "effective masses", "method": {"name": "r²SCAN without spin–orbit coupling or phonons, as the bare bands' conductivity masses, averaged over each edge's carriers at 300 K", "program": "The DFT code and BoltzTraP2 26.3.1"}, "notes": ["A carrier's mass is the harmonic mean over directions.", "The distance to the next band is the least at one k-point, among the states within 0.1 eV of the edge.", "Values are capped at 50 mₑ. A heavier mass is only rough, and the interpolation's noise can make it far too light.", "Coordinates of k are in the reciprocal axes of the conventional cell.", "The remaining notes are on the crystal's structure and ground state.", "The gap of a halide in r²SCAN is typically 25 to 35% too narrow, by our tests."], "caution": "Some of these results are doubtful; see the notes after them.", "values": {"electron_mass_mₑ": 2.3, "electron_masses_by_direction_mₑ": {"at 22° from the normal to the ab plane": 2.0, "along b": 2.3, "at 5° from [10−1]": 3.0}, "electron_density_of_states_mass_mₑ": 2.1, "effective_density_of_conduction_states_at_300_K_per_cm3": 7.8e+19, "conduction_bottom_at": "zone-boundary point k = (1, 0, 0)", "distance_to_the_next_conduction_band_eV": 1.59, "hole_mass_mₑ": 5.3, "hole_masses_by_direction_mₑ": {"along b": 1.8, "along c": "over 50", "normal to the bc plane": "over 50"}, "hole_density_of_states_mass_mₑ": 13, "effective_density_of_valence_states_at_300_K_per_cm3": 1.2e+21, "valence_top_at": "zone-boundary point k = (0.5, 0.5, 0)", "distance_to_the_next_valence_band_eV": 1.76}, "structure": {"cell": {"a": 15.339, "b": 4.123, "c": 5.759, "beta": 112.1}, "sites": [["Ac", "4c", 0.1703, 0, 0.6655], ["Ge", "2a", 0, 0.6075, 0], ["F", "4c", 0.0263, 0.9494, 0.2455], ["F", "4c", 0.0959, 0.4993, 0.7618], ["F", "4c", 0.1751, 0.4977, 0.3941], ["F", "4c", 0.2174, 0.9953, 0.1216]], "relaxed_in": "r²SCAN", "starting_structure": "a calculated one from the Alexandria database"}, "ground_state": {"method": "r²SCAN", "program": "dft", "energy_above_hull_meV_per_atom": 104, "magnetic_order": "none"}, "notes_on_the_results": {"notes": ["Holes, whose edge lies at the zone-boundary point k = (0.5, 0.5, 0): 1.77 mₑ along b, 320 along c and 1300 normal to the bc plane, with a harmonic mean of 5.28. Their density-of-states mass, with all bands and valleys, is 13.3 mₑ. At the edge's own wavevector, the next band lies 1.96 eV lower. Among the states within 0.1 eV of the edge, that vertical distance falls to about 1.76 eV."], "on_the_method": {"known_error": "We have no test on bands as narrow as its holes', whose masses depend strongly on the functional, and whose real carriers often hop as small polarons, while in our tests the electrons' masses of 12 semiconductors were 8% off HSE06's."}}, "run_times": {"this_property": ["r²SCAN single point with band energies, 3 runs (11 atoms, 48 k-points): from 17 s (bands at 1 k-point) to 51 s (bands at 94 k-points) on 4 vCPUs (Intel Xeon), summing to 90 s.", "r²SCAN single point with band energies, 3 runs (11 atoms, 48 k-points): from 17 s (bands at 320 k-points) to 99 s (bands at 302 k-points) on 16 vCPUs, summing to 2.5 min.", "BoltzTraP2, band interpolation and Boltzmann transport (11 atoms, 2 bands, 370 irreducible k-points): 5 s on 4 vCPUs (Intel Xeon).", "Together these used 47 vCPU-minutes."]}}